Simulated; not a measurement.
{"formula": "Hf3GeO8", "space_group": "I-42m", "property": "point defect", "of": {"defect": "Al on Hf's site", "site": ["Hf", "4d", 0, 0.5, 0.25]}, "method": {"name": "HSE06 supercell at one k-point, with the atoms held where r²SCAN left them after a search in PBEsol, and corrected for its size", "program": "VASP 6.6.1, with our DFT code for the band gap and the permittivities, and pydefect 0.10.1 for the correction", "known_error": "Only two deep acceptors' levels were checked, which were 0.06 and 0.13 eV deeper than measured; it binds localised holes less deeply than our study in r²SCAN, by up to 2 eV in the widest gaps."}, "notes": ["This Al has no valence electron left to give once the defect's charge is −1, so at +1 the further holes are on the host's atoms, some of which may have formed a new bond. Only the nearest neighbours are listed, so longer bonds may be left out.", "The remaining notes are on the crystal's structure and ground state.", "The gap in r²SCAN is typically 20 to 30% too narrow, by our tests."], "caution": "Some of these results are doubtful; see the notes after them.", "values": {"host_band_gap_eV": 6.38, "stable_charges": null, "transition_levels": [{"charges": "+1/-1", "above_valence_band_eV": null, "below_conduction_band_eV": null}]}, "structure": {"cell": {"a": 4.984, "c": 10.442}, "sites": [["Hf", "2a", 0, 0, 0], ["Hf", "4d", 0, 0.5, 0.25], ["Ge", "2b", 0, 0, 0.5], ["O", "8i", 0.1966, 0.1966, 0.1599], ["O", "8i", 0.2148, 0.2148, 0.4113]], "relaxed_in": "r²SCAN", "starting_structure": "a calculated one from the Materials Project"}, "ground_state": {"method": "r²SCAN", "program": "our DFT code", "energy_above_hull_meV_per_atom": 12, "magnetic_order": "none"}, "notes_on_the_results": {"notes": ["Charges from +3 to −1 were calculated, in a supercell of 60 atoms whose images lie 9.5 Å apart. There, at one mean-value k-point, away from Γ, VASP relaxed 14 defect structures with PBEsol, and then, with r²SCAN, the best at each charge that the defect held. A relaxation stops, often at its first step in the second functional, once it is predicted to gain under 4 meV more in the first or 8 meV in the second, and that gain is counted. One that runs out of steps may have up to 50 meV left. The size correction (after Kumagai and Oba) uses a static permittivity of 15 to 26 by axis. Of two sites it is on the one that is lowest at a charge of −1, by 1.59 eV in PBEsol. Its other charges were started only there, and on another site its levels may differ.", "VASP then ran HSE06 on three of the defect's structures and on the perfect cell, with the atoms held. Those are the states that were stable in r²SCAN or might become so, and the hybrid hasn't tested any other charge. The valence-band top is the perfect cell's highest level, moved by r²SCAN's step from its k-point to the true top, and the gap of 6.4 eV is HSE06's by our DFT code. These values leave out spin–orbit coupling, which narrows the ground state's gap by 0.04 eV.", "As the Fermi level rises through the gap, the defect's charge seems to go from +1 to −1. (+1/−1) isn't settled: at a charge of 0, the study in r²SCAN, with self-interaction taken out, traps its hole, and the hybrid binds it less than that study does, and by under 0.6 eV if at all, on a structure from that study. Whatever that state's energy, the charges +1 and −1 cross 0.81 eV above the valence-band top and 5.57 eV below the conduction-band bottom, so the acceptor level is at least that deep. The charge of +1 may not be stable at all, since the state at a charge of 0 may lie lower.", "Counting from the valence-band top, the study from r²SCAN's energies, in the same gap, has (+1/0) unsettled at 0.47 eV; (0/−1) at 0.90 eV. That study's energy at a charge of 0 isn't plain r²SCAN's, whose self-interaction tends to spread a carrier. The trapped hole's energy is taken from its orbital, as calculated in the same structure without that carrier.", "At a charge of −1, it has 4 O at 1.83 Å, where Hf had 8 O at 2.03 to 2.45 Å (of which 4 O are now 2.69 to 2.72 Å away). At a charge of +1, it has 5 O at 1.79 to 2.05 Å, where Hf had 8 O at 2.03 to 2.45 Å (of which 3 O are now 2.77 to 2.90 Å away), and lies 0.5 Å off the site, and one O atom has moved 1.4 Å off its site.", "At a charge of +1, HSE06 leaves a force of 1.1 eV/Å, net of any in the perfect cell, on an atom, so that state might gain up to some tenths of an eV by relaxing. With self-interaction taken out, the study in r²SCAN traps a hole 0.90 eV from the valence-band top, at a charge of 0. Methods can differ by half an eV or more on such a carrier, even on one structure.", "These further numbers aren't settled. A state at a charge of 0 isn't counted, since a carrier is bound less than in r²SCAN with its self-interaction taken out. If it is counted, then by HSE06's own states, at +1, 0 and −1, the metastable (0/−1) lies 0.57 eV above the valence-band top.", "HSE06 often makes so wide a gap too narrow, by a few tenths of an eV or, in the widest, by over 2 eV, so levels may lie further from one edge or both than is given, and one just inside the true gap may be missed."]}, "run_times": {"this_property": ["Our DFT code, HSE06 single point with band energies (12 atoms, 75 k-points, bands at 6 k-points): 70 s on 16 vCPUs (AMD EPYC).", "Our DFT code, r²SCAN single point with band energies (12 atoms, 147 k-points, bands at 4 k-points): 12 s on 4 vCPUs (Intel Xeon Platinum 8259CL).", "Our DFT code, r²SCAN DFPT Γ-point phonons, permittivity and Born charges with their ground state (12 atoms, 75 k-points, further k-points of its own for the field's response): 65 s on 4 vCPUs (Intel Xeon 6975P-C).", "pydefect, finite-size charge corrections, 21 runs: 1 to 4 s each on 4 vCPUs, summing to 56 s.", "Its runs, timed or not, include those on the perfect crystal, and the semilocal search for the defect's structures."]}}